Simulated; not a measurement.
{"formula": "MnPdRhO6", "space_group": "P-31c", "property": "relaxed structure and formation energy", "method": {"name": "r²SCAN", "program": "dft", "known_error": "On oxides and halides in our tests, it missed measured formation enthalpies by 0.07 eV per atom and volumes by 1% on average. Its competing phases and elements may have used any of our builds. Put on one zero, their energies agreed within 0.13 meV per atom in nine of ten, but about one magnetic run in fifty ended in another state."}, "notes": ["A learned potential took the relaxation's first steps, and DFT finished it. No distortion of lower symmetry was looked for, except any that an order of spins or orbitals brings, so the crystal may be unstable against one.", "The hull is built from a list of measured and predicted phases of these elements, in the same method. Most of those were relaxed by a learned potential and then loosely by DFT, which in a few left the potential's cell as it was.", "In our tests the cohesive energies of 22 transition metals missed by 0.4 eV per atom on average, and a compound carries its elements' errors in proportion.", "Our list of phases has no other structure of this formula, so none was compared.", "Without a U, r²SCAN can turn an insulating oxide or halide with moments into a metal.", "The calculation leaves out spin–orbit coupling, which is strong on Rh, and can change or remove the moments, and with them the order and any gap.", "r²SCAN can give a metal moments that are too large, or that the real one lacks, and can choose the wrong order."], "caution": "Some of these results are doubtful; see the notes after them.", "values": {"formation_energy_eV_per_atom": -0.979, "energy_above_hull_meV_per_atom": 158, "cohesive_energy_eV_per_atom": 4.29, "band_gap_eV": 0.0, "states_at_fermi_level_per_eV_per_atom": 0.29, "unenhanced_sommerfeld_coefficient_mJ_per_K2_per_mol_of_atoms": 0.69, "density_g_per_cm3": 6.75, "volume_Å3_per_atom": 9.85, "magnetic_order": "ferrimagnetic", "kind_of_order_is_decided_in_this_method": true, "net_moment_μB_per_formula_unit": 2.0, "dimensions_of_bonding": 3, "is_polar": false, "nearest_neighbours_Å": {"Mn–O": 1.93, "Rh–O": 1.97, "Pd–O": 1.99}, "neighbours": {"Mn": "6 O at 1.93 Å [MnO₆ octahedron, angles 84 to 96°]", "Pd": "6 O at 1.99 Å [PdO₆ octahedron, angles 87 to 93°]", "Rh": "6 O at 1.97 Å [RhO₆ octahedron]", "O": "1 Mn at 1.93 Å, 1 Rh at 1.97 Å and 1 Pd at 1.99 Å"}, "shortest_distances_of_other_pairs_Å": {"Pd–Rh": 2.86, "Mn–Pd": 3.54, "Mn–Rh": 3.54}, "lowest_mixture_of_other_formulas": [{"formula": "MnO2", "space_group": "P4_2/mnm", "share_of_atoms": 0.333, "formation_energy_eV_per_atom": -2.008, "structure_is_from": "the Materials Project"}, {"formula": "PdO2", "space_group": "Pnnm", "share_of_atoms": 0.333, "formation_energy_eV_per_atom": -0.449, "structure_is_by_analogy": true}, {"formula": "RhO2", "space_group": "P4_2/mnm", "share_of_atoms": 0.333, "formation_energy_eV_per_atom": -0.956, "structure_is_from": "the Materials Project"}], "energy_above_that_mixture_meV_per_atom": 158}, "structure": {"cell": {"a": 4.958, "c": 8.323}, "sites": [["Mn", "2b", 0, 0, 0], ["Pd", "2c", "1/3", "2/3", 0.25], ["Rh", "2d", "2/3", "1/3", 0.25], ["O", "12i", 0.0032, 0.334, 0.6198]], "relaxed_in": "r²SCAN", "before_relaxation": {"source": "a calculated one from the Alexandria database", "space_group": "P-31c", "cell": {"a": 5.128, "c": 8.767}, "sites": [["Mn", "2b", 0, 0, 0], ["Pd", "2c", "1/3", "2/3", 0.25], ["Rh", "2d", "2/3", "1/3", 0.25], ["O", "12i", 0.005, 0.3511, 0.6252]]}}, "notes_on_the_results": {"notes": ["The states at the Fermi level are averaged over about 0.1 eV. Its bands overlap so little that this average may be what gives it most of them, so they and the Sommerfeld coefficient are only rough.", "Through its 6 O, Mn shares corners with 6 Pd and 6 Rh. Through its 6 O, Pd shares edges with 3 Rh, and corners with 6 Mn. Through its 6 O, Rh shares edges with 3 Pd, and corners with 6 Mn.", "The formation energy is relative to antiferromagnetic δ-Mn (lower in r²SCAN than its usual form), fcc Pd (ferromagnetic in r²SCAN, unlike the real metal; the moments lower that metal by about 10 meV per Pd atom), fcc Rh and O₂ molecules.", "The Mn ions lie on a symmetry axis and, by a rough count from the net moment, may have their d level partly filled. Uniform strains that split it led to no clearly lower state, but no run started from a Jahn–Teller distortion that alternates from ion to ion. So r²SCAN could have missed a gap that needs such a distortion, or an order of the orbitals or charges.", "It has no gap, as the valence and conduction bands overlap, by at least 0.06 eV."]}, "run_times": {"relaxation_and_ground_state": ["The learned potential PET-OMat, first guess at the structure, which DFT may not use (18 atoms): 11 s on 4 vCPUs (AMD EPYC).", "r²SCAN single point, 9 runs (18 atoms): from 17 s (196 k-points, light settings) to 60 s (196 k-points, spin-polarised, light settings) on 4 vCPUs (Intel Xeon), summing to 4.6 min.", "r²SCAN single point, 18 runs (spin-polarised): from 8 s (18 atoms, 196 k-points, light settings) to 93 s (36 atoms, 96 k-points, light settings) on 16 vCPUs, summing to 7.8 min.", "r²SCAN relaxation, 3 runs (spin-polarised): from 29 s (18 atoms, 320 k-points, 8 steps) to 81 s (36 atoms, 128 k-points, 6 steps) on 16 vCPUs (Intel Xeon), summing to 2.3 min.", "r²SCAN single point with band energies, 5 runs (18 atoms, 600 k-points, spin-polarised): from 17 s (bands at 15 k-points) to 41 s (bands at 578 k-points) on 16 vCPUs (Intel Xeon), summing to 2.5 min.", "Together these used 3.7 vCPU-hours."]}}